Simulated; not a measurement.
{"formula": "V2Te3", "space_group": "P2_1/m", "property": "relaxed structure and formation energy", "method": {"name": "r²SCAN", "program": "dft", "known_error": "On magnetic metals in our tests, it missed measured formation enthalpies by 0.08 eV per atom and volumes by 2% on average. Its competing phases and elements may have used any of our builds. Put on one zero, their energies agreed within 0.13 meV per atom in nine of ten, but about one magnetic run in fifty ended in another state."}, "notes": ["A learned potential took the relaxation's first steps, and DFT finished it. No distortion of lower symmetry was looked for, except any that an order of spins or orbitals brings, so the crystal may be unstable against one.", "The values with spin–orbit coupling rest on a further run, with no atom moved and the spins started along c. All the others leave it out.", "The hull is built from a list of measured and predicted phases of these elements, in the same method. Most of those were relaxed by a learned potential and then loosely by DFT, which in a few left the potential's cell as it was.", "In our tests the cohesive energies of 22 transition metals missed by 0.4 eV per atom on average, and a compound carries its elements' errors in proportion.", "The states at the Fermi level are averaged over about 0.1 eV.", "A label such as V1 counts that element's sites, in the structure's order.", "The formation energy is relative to bcc V and trigonal Te.", "r²SCAN can give a metal moments that are too large, or that the real one lacks, and can choose the wrong order.", "r²SCAN's large moments on V made several metals' volumes over 5% too large in our tests."], "caution": "Some of these results are doubtful; see the notes after them.", "values": {"formation_energy_eV_per_atom": -0.551, "energy_above_hull_meV_per_atom": 28, "cohesive_energy_eV_per_atom": 3.78, "band_gap_eV": 0.0, "states_at_fermi_level_per_eV_per_atom": 0.16, "unenhanced_sommerfeld_coefficient_mJ_per_K2_per_mol_of_atoms": 0.37, "density_g_per_cm3": 6.41, "volume_Å3_per_atom": 25.12, "magnetic_order": "ferrimagnetic", "kind_of_order_is_decided_in_this_method": false, "net_moment_μB_per_formula_unit": 0.01, "formation_energy_with_spin_orbit_eV_per_atom": -0.544, "band_gap_with_spin_orbit_eV": 0.0, "states_at_fermi_level_with_spin_orbit_per_eV_per_atom": 0.18, "dimensions_of_bonding": 3, "is_polar": false, "nearest_neighbours_Å": {"V–Te": 2.61}, "neighbours": {"V1": "6 Te (1 at 2.61, 2 at 2.73 and 3 at 2.89 Å) and 1 V at 3.30 Å [VTe₆ octahedron, uneven bonds, angles 81 to 100°]", "V2": "6 Te at 2.65 to 2.95 Å and 1 V at 3.30 Å [VTe₆ octahedron, uneven bonds, angles 79 to 100°]", "Te1": "4 V (1 at 2.65, 2 at 2.74 and 1 at 2.89 Å)", "Te2": "3 V (1 at 2.61 and 2 at 2.73 Å)", "Te3": "5 V (2 at 2.83, 2 at 2.89 and 1 at 2.95 Å)"}, "lowest_mixture_of_other_formulas": [{"formula": "V3Te4", "space_group": "C2/m", "share_of_atoms": 0.7, "formation_energy_eV_per_atom": -0.595, "structure_is_from": "the Materials Project"}, {"formula": "VTe2", "space_group": "Pa-3", "share_of_atoms": 0.3, "formation_energy_eV_per_atom": -0.54, "structure_is_by_analogy": true}], "energy_above_that_mixture_meV_per_atom": 28}, "structure": {"cell": {"a": 6.883, "b": 3.961, "c": 9.502, "beta": 104.17}, "sites": [["V", "2e", 0.1137, 0.25, 0.1456], ["V", "2e", 0.2923, 0.25, 0.5012], ["Te", "2e", 0.5238, 0.25, 0.3151], ["Te", "2e", 0.7402, 0.25, 0.9975], ["Te", "2e", 0.9678, 0.25, 0.6551]], "relaxed_in": "r²SCAN", "before_relaxation": {"source": "a calculated one from the Alexandria database", "space_group": "P2_1/m", "cell": {"a": 6.892, "b": 3.927, "c": 9.459, "beta": 103.87}, "sites": [["V", "2e", 0.117, 0.25, 0.1512], ["V", "2e", 0.2906, 0.25, 0.5002], ["Te", "2e", 0.5273, 0.25, 0.3135], ["Te", "2e", 0.7425, 0.25, 0.9975], ["Te", "2e", 0.9699, 0.25, 0.6552]]}}, "notes_on_the_results": {"notes": ["Another order lies about as low in the rougher runs, and the net moment is small, so the kind of order isn't decided.", "Through its 6 Te, V1 shares a face with 1 V, edges with 4 V, and corners with 6 V (V–Te–V 126 to 129°). Through its 6 Te, V2 shares a face with 1 V, edges with 6 V, and corners with 6 V (V–Te–V 126 to 129°).", "Another structure of this formula, one built by analogy in space group P-1, lies 24 meV per atom below the crystal. That structure has a formation energy of −0.575 eV per atom and 25.3 Å³ per atom, and is listed with 20 atoms in its primitive cell. On its own mesh of k-points, that structure's gap is zero in r²SCAN (a full calculation may find another magnetic order, and a gap that differs by about 1 eV).", "Its opposed V moments are equal, as in an antiferromagnet, and it counts as ferrimagnetic only because no symmetry relates their sites.", "It has no gap, as the valence and conduction bands overlap, by at least 0.31 eV.", "With spin–orbit coupling it has no gap, as the valence and conduction bands, of both spins together, overlap by at least 0.14 eV. Without it there is none, as they overlap by at least 0.31 eV. The two overlaps come from different k-points, so a change in them needn't all be the coupling's."]}, "run_times": {"relaxation_and_ground_state": ["The learned potential PET-OMat, first guess at the structure, which DFT may not use (10 atoms): 11 s on 4 vCPUs (AMD EPYC).", "r²SCAN single point, 2 runs (10 atoms): 16 s (48 k-points, spin-polarised) and 16 s (168 k-points, light settings) on 4 vCPUs (AMD EPYC).", "r²SCAN single point, 34 runs (spin-polarised): from 10 s (10 atoms, 168 k-points, light settings) to 41 s (20 atoms, 180 k-points) on 16 vCPUs (AMD EPYC), summing to 11 min.", "r²SCAN relaxation, 3 runs (spin-polarised, 6 steps): from 21 s (10 atoms, 150 k-points) to 35 s (20 atoms, 72 k-points) on 16 vCPUs (AMD EPYC), summing to 78 s.", "r²SCAN single point with band energies, 4 runs (10 atoms, 360 k-points, spin-polarised): from 25 s (bands at 32 k-points) to 38 s (bands at 257 k-points) on 16 vCPUs (AMD EPYC), summing to 2.0 min.", "r²SCAN single point with density of states (10 atoms, 80 k-points, 640-point k-mesh for the density of states, spin-polarised): 11 s on 16 vCPUs (AMD EPYC).", "r²SCAN+SOC single point with density of states (10 atoms, 80 k-points, 640-point k-mesh for the density of states): 64 s on 16 vCPUs (AMD EPYC).", "r²SCAN+SOC single point with band energies (10 atoms, 80 k-points, bands at 19 k-points): 31 s on 16 vCPUs (AMD EPYC).", "Together these used 4.3 vCPU-hours."]}}